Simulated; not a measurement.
{"formula": "Na3Ag(CO3)2", "space_group": "C2/m", "property": "relaxed structure and formation energy", "method": {"name": "r²SCAN", "program": "dft", "known_error": "On oxides and halides in our tests, it missed measured formation enthalpies by 0.07 eV per atom and volumes by 1% on average. Its competing phases and elements may have used any of our builds. Put on one zero, their energies agreed within 0.13 meV per atom in nine of ten, but about one magnetic run in fifty ended in another state."}, "notes": ["A learned potential took the relaxation's first steps, and DFT finished it. No distortion of lower symmetry was looked for, except any that an order of spins or orbitals brings, so the crystal may be unstable against one.", "The hull is built from a list of measured and predicted phases of these elements, in the same method. Most of those were relaxed by a learned potential and then loosely by DFT, which in a few left the potential's cell as it was.", "In our tests the cohesive energies of 22 transition metals missed by 0.4 eV per atom on average, and a compound carries its elements' errors in proportion.", "A label such as Na1 counts that element's sites, in the structure's order.", "The formation energy is relative to bcc Na, fcc Ag, graphite and O₂ molecules.", "Our list of phases has no other structure of this formula, so none was compared.", "r²SCAN puts Cu's and Ag's filled d levels too high, so such a compound's gap is typically 0.8 to 1.5 eV too narrow, and can close."], "values": {"formation_energy_eV_per_atom": -1.577, "energy_above_hull_meV_per_atom": 49, "cohesive_energy_eV_per_atom": 4.77, "band_gap_eV": 2.78, "gap_is_direct": true, "least_direct_gap_eV": 2.78, "density_g_per_cm3": 3.5, "volume_Å3_per_atom": 11.73, "magnetic_order": "none", "dimensions_of_bonding": 3, "is_polar": false, "nearest_neighbours_Å": {"C–O": 1.28, "Na–O": 2.27, "Ag–O": 2.39}, "neighbours": {"Na1": "6 O (4 at 2.27 and 2 at 2.44 Å) [NaO₆ octahedron, angles 85 to 95°]", "Na2": "9 O at 2.55 to 2.82 Å and 1 Ag at 2.95 Å", "Ag": "6 O (4 at 2.39 and 2 at 2.62 Å) and 2 Na at 2.95 Å [AgO₆ octahedron, angles 80 to 100°]", "C": "3 O (1 at 1.28 and 2 at 1.29 Å)", "O1": "1 C at 1.28 Å, 4 Na (1 at 2.44, 1 at 2.55 and 2 at 2.72 Å) and 1 Ag at 2.62 Å", "O2": "1 C at 1.29 Å, 4 Na (1 at 2.27 and 3 at 2.57 to 2.82 Å) and 1 Ag at 2.39 Å"}, "shortest_distances_of_other_pairs_Å": {"Na–C": 2.91, "Na–Na": 3.2}, "lowest_mixture_of_other_formulas": [{"formula": "NaAgCO3", "space_group": "P2_1/c", "share_of_atoms": 0.5, "formation_energy_eV_per_atom": -1.376, "structure_is_from": "our own calculations"}, {"formula": "Na2CO3", "space_group": "P2_1/c", "share_of_atoms": 0.5, "formation_energy_eV_per_atom": -1.877, "structure_is_by_analogy": true}], "energy_above_that_mixture_meV_per_atom": 49}, "structure": {"cell": {"a": 9.034, "b": 5.29, "c": 6.153, "beta": 106.85}, "sites": [["Na", "2a", 0, 0, 0], ["Na", "4i", 0.3307, 0, 0.7555], ["Ag", "2c", 0, 0, 0.5], ["C", "4i", 0.3463, 0, 0.2399], ["O", "4i", 0.2319, 0, 0.3236], ["O", "8j", 0.0951, 0.2906, 0.8053]], "relaxed_in": "r²SCAN", "before_relaxation": {"source": "a calculated one, made by putting other elements into a structure from the Materials Project or the Crystallography Open Database and relaxing it with the learned potential PET-OMat", "space_group": "C2/m", "cell": {"a": 9.287, "b": 5.317, "c": 6.341, "beta": 105.94}, "sites": [["Na", "2a", 0, 0, 0], ["Na", "4i", 0.3284, 0, 0.7404], ["Ag", "2c", 0, 0, 0.5], ["C", "4i", 0.3488, 0, 0.2418], ["O", "4i", 0.2316, 0, 0.3148], ["O", "8j", 0.0904, 0.2895, 0.7966]]}}, "notes_on_the_results": {"notes": ["Through its 6 O, Na1 shares faces with 4 Na and 2 Ag, edges with 2 Na, and corners with 2 Na (Na–O–Na 144°) and 6 C. Through its 9 O, Na2 shares faces with 3 Na and 1 Ag, edges with 5 Na, 2 Ag and 4 C, and corners with 7 Na, 2 Ag and 1 C. Through its 6 O, Ag shares faces with 4 Na, edges with 4 Na, and corners with 4 Na and 6 C. Through its 3 O, C shares edges with 4 Na, and corners with 4 Na and 3 Ag.", "No moments survive from a start with parallel spins.", "The band gap is direct, at Γ."]}, "run_times": {"relaxation_and_ground_state": ["The learned potential PET-MAD, first guess at the structure, which DFT may not use (12 atoms): 16 s on 4 vCPUs (AMD EPYC).", "r²SCAN single point, 2 runs (12 atoms): 18 s (288 k-points) and 23 s (75 k-points, spin-polarised) on 4 vCPUs (Intel Xeon).", "r²SCAN relaxation (12 atoms, 75 k-points, 7 steps): 22 s on 4 vCPUs (Intel Xeon).", "r²SCAN single point with band energies, 2 runs (12 atoms, 75 k-points): 9 s (bands at 10 k-points) and 17 s (bands at 114 k-points) on 4 vCPUs (Intel Xeon).", "Together these used 7.0 vCPU-minutes."]}}